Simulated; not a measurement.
{"formula": "C12H8ClNO5S", "space_group": "P-1", "property": "relaxed structure and formation energy", "method": {"name": "r²SCAN+rVV10", "program": "dft", "known_error": "On molecular and organic crystals with hydrogen in our tests, none with a Hubbard U, it put 14 formation energies 0.1 eV per atom below their measured enthalpies, and made volumes 5% too small, on average. Its competing phases and elements may have used any of our builds. Put on one zero, their energies agreed within 0.13 meV per atom in nine of ten, but about one magnetic run in fifty ended in another state."}, "notes": ["The hull is built from a list of measured and predicted phases of these elements, in the same method. Most of those were relaxed by a learned potential and then loosely by DFT, which in a few left the potential's cell as it was.", "The formation energy leaves out zero-point energy, which matters with so much hydrogen.", "The cohesive energy is relative to free atoms, and not to free molecules.", "An organic compound can lie far above the hull and still keep, since its bonds change only over high barriers.", "The groups are judged by their atoms' distances, and leave out bonds to metals.", "A label such as C1 counts that element's sites, in the structure's order.", "The formation energy is relative to graphite, H₂ molecules, O₂ molecules, N₂ molecules, orthorhombic S₈ and Cl₂ molecules.", "Our list of phases has no other structure of this formula, so none was compared.", "In a crystal of molecules, the gap in r²SCAN+rVV10 was typically 35 to 45% narrower than by G₀W₀ in our tests."], "structure": {"cell": {"a": 7.387, "b": 8.374, "c": 10.746, "alpha": 68.02, "beta": 82.31, "gamma": 78.28}, "sites": [["C", "2i", -0.0005, 0.4617, 0.3516], ["C", "2i", 0.0388, 0.8062, 0.6741], ["C", "2i", 0.1082, 0.6405, 0.6726], ["C", "2i", 0.1451, 0.1287, 0.3544], ["C", "2i", 0.1834, 0.3931, 0.3789], ["C", "2i", 0.2039, 0.9469, 0.8998], ["C", "2i", 0.2342, 0.7803, 0.9968], ["C", "2i", 0.2567, 0.2245, 0.383], ["C", "2i", 0.3531, 0.0287, 0.8321], ["C", "2i", 0.4379, 0.2271, 0.0428], ["C", "2i", 0.413, 0.6923, 0.0258], ["C", "2i", 0.4683, 0.0583, 0.1378], ["H", "2i", 0.06, 0.4087, 0.6497], ["H", "2i", 0.1262, 0.8811, 0.6949], ["H", "2i", 0.064, 0.015, 0.8775], ["H", "2i", 0.1182, 0.7177, 0.0517], ["H", "2i", 0.2703, 0.4702, 0.3981], ["H", "2i", 0.334, 0.1605, 0.759], ["H", "2i", 0.3985, 0.1689, 0.4076], ["H", "2i", 0.4379, 0.5629, 0.1017], ["O", "2i", 0.0999, 0.8261, 0.3552], ["O", "2i", 0.317, 0.9722, 0.19], ["O", "2i", 0.3761, 0.4444, 0.6685], ["O", "2i", 0.3869, 0.654, 0.7377], ["O", "2i", 0.3958, 0.8497, 0.4294], ["N", "2i", 0.3045, 0.5746, 0.6946], ["S", "2i", 0.2427, 0.9235, 0.3454], ["Cl", "2i", 0.2135, 0.3343, 0.0084]], "relaxed_in": "r²SCAN+rVV10", "before_relaxation": {"source": "a measured one from the Crystallography Open Database", "space_group": "P-1", "cell": {"a": 7.431, "b": 8.474, "c": 10.991, "alpha": 67.89, "beta": 85.22, "gamma": 81.62}, "sites": [["C", "2i", 0.0217, 0.4546, 0.3552], ["C", "2i", 0.0345, 0.8042, 0.6752], ["C", "2i", 0.0925, 0.6435, 0.6716], ["C", "2i", 0.1462, 0.1311, 0.353], ["C", "2i", 0.2019, 0.3862, 0.3825], ["C", "2i", 0.2335, 0.9519, 0.8967], ["C", "2i", 0.2571, 0.7882, 0.9919], ["C", "2i", 0.2649, 0.2228, 0.3837], ["C", "2i", 0.3836, 0.0306, 0.8299], ["C", "2i", 0.4199, 0.2242, 0.0466], ["C", "2i", 0.4299, 0.6991, 0.0206], ["C", "2i", 0.4441, 0.0585, 0.1403], ["H", "2i", 0.021, 0.436, 0.6453], ["H", "2i", 0.112, 0.863, 0.6956], ["H", "2i", 0.121, 0.011, 0.8785], ["H", "2i", 0.155, 0.739, 0.0401], ["H", "2i", 0.279, 0.447, 0.4], ["H", "2i", 0.373, 0.144, 0.767], ["H", "2i", 0.385, 0.175, 0.4029], ["H", "2i", 0.446, 0.593, 0.0845], ["O", "2i", 0.0783, 0.8351, 0.3581], ["O", "2i", 0.2879, 0.9765, 0.1936], ["O", "2i", 0.3465, 0.4514, 0.6664], ["O", "2i", 0.3765, 0.6518, 0.7387], ["O", "2i", 0.3815, 0.8559, 0.4251], ["N", "2i", 0.2859, 0.5771, 0.6939], ["S", "2i", 0.2271, 0.9299, 0.3447], ["Cl", "2i", 0.2028, 0.3325, 0.0105]]}}, "values": {"formation_energy_eV_per_atom": -0.202, "energy_above_hull_meV_per_atom": 401, "cohesive_energy_eV_per_atom": 5.01, "band_gap_eV": 2.39, "gap_is_direct": true, "least_direct_gap_eV": 2.39, "density_g_per_cm3": 1.73, "volume_Å3_per_atom": 10.76, "magnetic_order": "none", "covalent_groups_of_non_metals_per_formula_unit": {"C12H8ClNO5S": 1}, "dimensions_of_bonding": 0, "is_polar": false, "nearest_neighbours_Å": {"C–H": 1.08, "O–N": 1.22, "C–C": 1.38, "C–O": 1.39, "O–S": 1.43, "C–Cl": 1.73}, "neighbours": {"C1, C2, C5, C6, C7, C8, C9 and C11": "1 H at 1.08 Å and 2 C at 1.38 to 1.39 Å (C–C–C 117 to 121°)", "C3": "2 C at 1.38 and 1.39 Å and 1 N at 1.46 Å", "C4": "2 C at 1.39 Å (122° apart) and 1 S at 1.76 Å", "C10": "2 C at 1.39 Å (120° apart) and 1 Cl at 1.73 Å", "C12": "2 C at 1.39 Å and 1 O at 1.39 Å", "H1, H2, H3, H4, H5, H6, H7 and H8": "1 C at 1.08 Å", "O1 and O5": "1 S at 1.43 Å", "O2": "1 C at 1.39 Å and 1 S at 1.61 Å (C–O–S 122°)", "O3 and O4": "1 N at 1.22 to 1.23 Å", "N": "2 O at 1.22 and 1.23 Å (124° apart) and 1 C at 1.46 Å", "S": "3 O (2 at 1.43 and 1 at 1.61 Å, the nearest two 121° apart) and 1 C at 1.76 Å", "Cl": "1 C at 1.73 Å"}, "lowest_mixture_of_other_formulas": [{"formula": "C", "share_of_atoms": 0.375}, {"formula": "H2O", "space_group": "R-3", "share_of_atoms": 0.214, "formation_energy_eV_per_atom": -1.067, "structure_is_from": "the Materials Project"}, {"formula": "NH4Cl", "space_group": "P-43m", "share_of_atoms": 0.214, "formation_energy_eV_per_atom": -0.706, "structure_is_from": "the Materials Project"}, {"formula": "CO2", "space_group": "Pa-3", "share_of_atoms": 0.161, "formation_energy_eV_per_atom": -1.384, "structure_is_from": "the Materials Project"}, {"formula": "S", "share_of_atoms": 0.036}], "energy_above_that_mixture_meV_per_atom": 401}, "measured": ["Measured at 100 K: a = 7.431 Å, b = 8.474 Å, c = 10.991 Å, α = 67.89°, β = 85.22° and γ = 81.62° (Acta Crystallographica C, 2004; COD 2013832). The relaxed volume is 5.0% smaller. In the measured cell, the relaxed fractional coordinates put every atom but H within 0.23 Å of its measured place, and every H within 0.43 Å. A measured place of H is often rough, above all where it was found with X-rays, which hardly see H and put it too near the atom that it is bonded to."], "notes_on_the_results": {"notes": ["DFT reaches this structure both by itself and after a learned potential has taken the relaxation's first steps. No distortion of lower symmetry was looked for, except any that an order of spins or orbitals brings, so the crystal may be unstable against one.", "The strongest bonds, judged by their lengths, form separate C₁₂H₈O₅NSCl groups, and the shortest contact between those is H–O at 2.28 Å. Between atoms other than H it is C–O at 2.97 Å.", "No moments survive from a start with parallel spins.", "The band gap is direct, at Γ."]}, "run_times": {"relaxation_and_ground_state": ["The learned potential PET-MAD, first guess at the structure, which DFT may not use (56 atoms): 46 s on 4 vCPUs (AMD EPYC).", "r²SCAN+rVV10 single point, 2 runs (56 atoms, 18 k-points, spin-polarised): 15 to 16 s each on 16 vCPUs (AMD EPYC).", "r²SCAN+rVV10 relaxation, 4 runs (56 atoms): from 18 s (18 k-points, 2 steps) to 58 s (72 k-points, 2 steps) on 16 vCPUs, summing to 2.2 min.", "r²SCAN+rVV10 single point with band energies, 2 runs (56 atoms, 18 k-points): 13 s (bands at 38 k-points) and 23 s (bands at 93 k-points) on 16 vCPUs (AMD EPYC).", "Together these used 56 vCPU-minutes."]}}